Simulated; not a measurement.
{"material": "MoIr on Ga₂AsSb(001)", "family": "metallic compounds on III–V and II–VI semiconductors", "design": {"semiconductor": "Ga2AsSb", "face": "(001)", "contact": "MoIr"}, "name": "MoIr on Ga₂AsSb(001)", "semiconductor": "Ga2AsSb", "semiconductor_face": "(001)", "contact": "MoIr", "contact_structure": "relaxed from COD 1523679", "contact_space_group": "Pmma", "spin": "none, so any magnetic order is left out", "terminating_element": null, "segregated_element": null, "method": "Periodic cells of alternating semiconductor and contact, each with two interfaces and its own orientation of the contact, which takes the strain. The learned potential PET-MAD chose each cell's endings and arrangement. Our DFT code then relaxed all but the semiconductor's middle in r²SCAN (PAW, 480 eV). A barrier joins r²SCAN's Fermi level to the bulk's HSE06 band edges through the electrostatic potential in that middle, with spin–orbit coupling in the valence edge. It and the interface energy are means of the cell's two interfaces. The interface energy is against the bulk semiconductor and the strained contact, whose strain energy is the learned potential's, at the chemical potentials given, and against the pure element for any added atoms. A relaxation has settled once its forces are under 0.12 eV/Å and the next step promises under 0.03 eV, or once they are under 0.35 eV/Å and two steps have gained under 0.03 eV.", "check_against_measurements": {"summary": "This method failed its comparison with measurements on such contacts. Against 47 published barriers of cleanly laid contacts on III–V crystals, nearly all pure metals and two on an antimony-covered face, it was 0.30 eV off (root mean square), and 0.19 eV too low on average. The difference between two contacts on one crystal was 0.22 eV off, which is worse than the 0.17 eV of predicting none, though the difference between two semiconductors under one metal did beat that. These compounds, the ordered alloys and interface energies are unchecked. So these values are this method's, and aren't known to be a real contact's.", "properties": {}}, "notes": ["arsenic's chemical potential is against its layers as r²SCAN relaxed them, which lie much further apart than in grey arsenic", "every interface is clean and at 0 K; the search lets the outer 3 to 4 Å of each crystal mix, which for a reactive metal can take up most or all of the contact, as that may be only 11 Å thick", "the search is short and can miss the lowest arrangement, and the barriers have no image lowering or band bending", "the k-mesh is shifted to leave out the zone's centre, so states at a band's very edge aren't sampled; a negative barrier means that the Fermi level lies in the band, and its size is rough", "VASP supplied the band edges' small steps from the k-mesh to the true extrema, and the spin–orbit shift", "Ga₂AsSb is an ordered crystal, which stands for the alloy with equal parts", "a parent compound's calculated gap is 0.2 to 0.4 eV too narrow, so this crystal's is probably narrower than the real alloy's"], "caution": "Some of these results are doubtful; see the notes after them.", "electron_barrier_eV": 0.18, "hole_barrier_eV": 0.23, "hse06_band_gap_eV": 0.41, "interface_energy_J_per_m2": 0.99, "values_are": "means over the cells", "cells_without_a_result": 0, "barrier_standard_error_eV": 0.08, "barrier_standard_error_is": "from these cells' scatter", "chemical_potentials_against_the_elements_eV": {"Ga": -0.2, "As": -0.41, "Sb": -0.41, "Mo": -0.34, "Ir": -0.34}, "cells": [{"contact_face": "(101)", "contact_strains_percent": [0.9, -4.3], "area_angstrom2": 104.6, "formula": "As31Ga63Ir60Mo48Sb24", "electron_barrier_eV": 0.21, "hole_barrier_eV": 0.2, "interface_energy_J_per_m2": 1.02, "k_mesh": [4, 2, 1], "largest_force_eV_per_angstrom": 0.038, "relaxation_settled": true, "thickest_mixed_layer_angstrom": 0.0, "contact_atoms": 108, "contact_atoms_over_3.6_angstrom_from_the_semiconductors": 71, "structure_from_the_learned_potential": {"lattice_angstrom": [[0.0, 8.351, 0.0], [-12.527, 0.0, 0.0], [3.284, 3.41, 43.062]], "species": ["Mo", "Mo", "Mo", "Mo", "Mo", "Mo", "Mo", "Mo", "Mo", "Mo", "Mo", "Mo", "Ir", "Ir", "Ir", "Ir", "Ir", "Ir", "Ir", "Ir", "Ir", "Ir", "Ir", "Ir", "Ga", "Ga", "Ga", "Ga", "Ga", "Ga", "Ga", "Ga", "As", "As", "As", "As", "As", "As", "Ga", "Ga", "Ga", "Ga", "Ga", "Ga", "Sb", "Sb", "Sb", "Sb", "Sb", "Sb", "Ga", "Ga", "Ga", "Ga", "Ga", "Ga", "As", "As", "As", "As", "As", "As", "Ga", "Ga", "Ga", "Ga", "Ga", "Ga", "Sb", "Sb", "Sb", "Sb", "Sb", "Sb", "Ga", "Ga", "Ga", "Ga", "Ga", "Ga", "As", "As", "As", "As", "As", "As", "Ga", "Ga", "Ga", "Ga", "Ga", "Ga", "Sb", "Sb", "Sb", "Sb", "Sb", "Sb", "Ga", "Ga", "Ga", "Ga", "Ga", "Ga", "As", "As", "As", "As", "As", "As", "Ga", "Ga", "Ga", "Ga", "Ga", "Ga", "Sb", "Sb", "Sb", "Sb", "Sb", "Sb", "Ga", "Ga", "Ga", "Ga", "Ga", "Ga", "As", "As", "As", "As", "As", "Ga", "As", "Ga", "Ga", "As", "Ga", "Ga", "Ga", "Ga", "Ir", "Ir", "Ir", "Ir", "Ir", "Ir", "Ir", "Ir", "Ir", "Ir", "Ir", "Ir", "Mo", "Mo", "Mo", "Mo", "Mo", "Mo", "Mo", "Mo", "Mo", "Mo", "Mo", "Mo", "Ir", "Ir", "Ir", "Ir", "Ir", "Ir", "Ir", "Ir", "Ir", "Ir", "Ir", "Ir", "Mo", "Mo", "Mo", "Mo", "Mo", "Mo", "Mo", "Mo", "Mo", "Mo", "Mo", "Mo", "Ir", "Ir", "Ir", "Ir", "Ir", "Ir", "Ir", "Ir", "Ir", "Ir", "Ir", "Ir", "Mo", "Mo", "Mo", "Mo", "Mo", "Mo", "Mo", "Mo", "Mo", "Mo", "Mo", "Mo", "Ir", "Ir", "Ir", "Ir", "Ir", "Ir", "Ir", "Ir", "Ir", "Ir", "Ir", "Ir"], "cartesian_positions_angstrom": [[-4.324, 6.264, -16.743], [-4.318, 3.485, -16.733], [-4.318, 0.696, -16.734], [-10.617, 6.267, -16.666], [-10.633, 0.681, -16.676], [-10.632, 3.501, -16.674], [-1.776, 6.267, -16.451], [-1.73, 0.724, -16.444], [-1.73, 3.464, -16.446], [-8.062, 3.519, -16.327], [-8.062, 0.664, -16.325], [-8.066, 6.268, -16.232], [-6.037, 7.672, -15.207], [-6.041, 4.866, -15.207], [-12.43, 7.656, -15.198], [-12.428, 4.883, -15.197], [-6.077, 2.093, -15.12], [-12.375, 2.094, -15.097], [-3.152, 2.092, -14.737], [-9.536, 2.092, -14.616], [-9.696, 4.855, -14.569], [-9.7, 7.68, -14.568], [-2.907, 7.729, -14.438], [-2.906, 4.805, -14.437], [-4.757, 6.267, -13.65], [-7.728, 3.684, -13.503], [-7.729, 0.485, -13.501], [-1.045, 6.27, -13.474], [-4.786, 3.491, -13.335], [-4.786, 0.693, -13.335], [-12.444, 3.564, -13.071], [-12.446, 0.625, -13.071], [-10.3, 8.263, -12.085], [-10.296, 4.259, -12.084], [-2.102, 8.336, -11.994], [-2.1, 4.194, -11.993], [-6.305, 4.06, -11.523], [-6.304, 0.134, -11.519], [-10.301, 2.085, -10.743], [-10.45, 6.262, -10.581], [-2.205, 2.09, -10.561], [-2.026, 6.265, -10.512], [-6.259, 6.273, -10.356], [-6.333, 2.099, -10.072], [-12.49, 2.09, -9.09], [-12.488, 6.266, -8.902], [-4.11, 6.264, -8.868], [-8.41, 6.265, -8.874], [-4.119, 2.089, -8.761], [-8.519, 2.09, -8.763], [-8.372, 8.329, -7.26], [-8.371, 4.203, -7.259], [-4.161, 8.328, -7.251], [-4.161, 4.202, -7.251], [0.007, 0.054, -7.352], [0.007, 4.127, -7.353], [-10.439, 0.0, -5.906], [-10.439, 4.176, -5.906], [-6.264, 0.0, -5.906], [-6.264, 4.176, -5.906], [-2.088, 8.351, -5.906], [-2.088, 4.176, -5.906], [-10.439, 6.264, -4.532], [-10.439, 2.088, -4.532], [-6.264, 6.264, -4.532], [-6.264, 2.088, -4.532], [-2.088, 6.264, -4.532], [-2.088, 2.088, -4.532], [-8.351, 6.264, -2.952], [-8.351, 2.088, -2.952], [-4.176, 6.264, -2.952], [-4.176, 2.088, -2.952], [-12.527, 6.264, -2.952], [0.0, 2.088, -2.952], [-8.351, 8.351, -1.374], [-8.351, 4.176, -1.374], [-4.176, 8.351, -1.374], [-4.176, 4.176, -1.374], [0.0, 0.0, -1.374], [0.0, 4.176, -1.374], [-10.439, 0.0, -0.0], [-10.439, 4.176, -0.0], [-6.264, 0.0, -0.0], [-6.264, 4.176, -0.0], [-2.088, 8.351, -0.0], [-2.088, 4.176, -0.0], [-10.439, 6.264, 1.374], [-10.439, 2.088, 1.374], [-6.264, 6.264, 1.374], [-6.264, 2.088, 1.374], [-2.088, 6.264, 1.374], [-2.088, 2.088, 1.374], [-8.351, 6.264, 2.953], [-8.351, 2.088, 2.953], [-4.176, 6.264, 2.953], [-4.176, 2.088, 2.953], [-12.527, 6.264, 2.953], [0.0, 2.088, 2.953], [-8.351, 8.351, 4.532], [-8.351, 4.176, 4.532], [-4.176, 8.351, 4.532], [-4.176, 4.176, 4.532], [0.0, 0.0, 4.532], [0.0, 4.176, 4.532], [-10.439, 0.0, 5.905], [-10.439, 4.176, 5.905], [-6.264, 0.0, 5.905], [-6.264, 4.176, 5.905], [-2.088, 8.351, 5.905], [-2.088, 4.176, 5.905], [-10.514, 6.284, 7.274], [-10.508, 2.073, 7.272], [-6.219, 6.224, 7.258], [-6.227, 2.124, 7.277], [-2.03, 6.232, 7.311], [-2.062, 2.121, 7.303], [-8.365, 6.115, 8.732], [-8.378, 2.147, 8.764], [-4.134, 6.068, 8.88], [-4.139, 2.245, 8.912], [-0.013, 2.204, 9.001], [0.0, 6.328, 9.027], [-4.313, 8.322, 10.09], [-8.445, 8.29, 10.069], [-11.521, 4.269, 10.398], [-9.044, 4.14, 10.344], [-0.163, 0.15, 10.673], [-3.986, 4.172, 10.824], [-6.39, 8.277, 11.325], [-10.346, 8.277, 11.552], [-2.661, 8.147, 11.896], [-7.896, 4.151, 12.499], [-1.901, 4.166, 12.546], [-5.401, 4.112, 12.88], [-11.952, 4.37, 12.984], [-6.533, 1.346, 13.264], [-6.551, 6.856, 13.268], [-0.235, 1.201, 13.322], [-9.938, 1.432, 13.435], [-10.099, 6.843, 13.496], [-3.715, 1.382, 13.52], [-3.702, 6.643, 13.534], [-8.164, 2.755, 14.533], [-8.233, 5.499, 14.551], [-1.884, 2.72, 14.587], [-1.845, 8.232, 14.595], [-1.82, 5.455, 14.647], [-8.18, 8.289, 14.68], [-11.634, 2.776, 14.906], [-5.325, 2.72, 15.018], [-5.379, 5.49, 15.044], [-11.586, 5.532, 15.072], [-11.614, 8.3, 15.132], [-5.359, 8.275, 15.14], [-3.418, 4.126, 16.299], [-9.682, 4.103, 16.321], [-9.683, 1.391, 16.333], [-3.391, 1.314, 16.331], [-3.409, 6.84, 16.347], [-9.668, 6.882, 16.367], [-7.106, 4.1, 16.666], [-0.834, 6.894, 16.687], [-0.831, 1.344, 16.684], [-7.097, 1.367, 16.683], [-7.096, 6.856, 16.704], [-0.843, 4.1, 16.724], [-5.161, 8.283, 17.933], [-11.416, 8.29, 17.95], [-5.164, 5.487, 17.901], [-11.429, 5.5, 17.906], [-5.157, 2.718, 17.889], [-11.43, 2.725, 17.893], [-2.504, 8.282, 18.444], [-8.762, 8.298, 18.436], [-2.508, 5.495, 18.455], [-8.772, 5.495, 18.449], [-2.513, 2.717, 18.44], [-8.77, 2.727, 18.448], [-0.545, 6.893, 19.602], [-6.804, 6.891, 19.592], [-0.545, 4.106, 19.594], [-6.793, 4.107, 19.595], [-0.547, 1.326, 19.593], [-6.795, 1.33, 19.596], [-4.228, 6.892, 20.087], [-10.488, 6.892, 20.086], [-4.226, 4.105, 20.087], [-10.493, 4.11, 20.086], [-4.226, 1.329, 20.084], [-10.491, 1.334, 20.08], [-2.277, 8.284, 21.262], [-8.518, 8.287, 21.236], [-2.277, 5.499, 21.268], [-8.517, 5.499, 21.244], [-2.275, 2.719, 21.264], [-8.516, 2.721, 21.243], [-12.169, 8.285, 21.747], [-5.888, 8.285, 21.767], [-12.169, 5.502, 21.748], [-5.886, 5.501, 21.768], [-12.17, 2.72, 21.749], [-5.888, 2.719, 21.769], [-10.192, 6.89, 22.896], [-3.94, 6.89, 22.954], [-10.192, 4.111, 22.897], [-3.939, 4.11, 22.954], [-10.196, 1.326, 22.888], [-3.936, 1.325, 22.945], [-1.362, 6.895, 23.434], [-7.607, 6.897, 23.397], [-1.362, 4.111, 23.435], [-7.607, 4.108, 23.401], [-1.354, 1.328, 23.436], [-7.618, 1.327, 23.388], [-11.908, 8.283, 24.531], [-5.67, 8.296, 24.615], [-11.905, 5.504, 24.525], [-5.672, 5.502, 24.612], [-11.909, 2.723, 24.533], [-5.67, 2.708, 24.616], [-9.245, 8.292, 25.037], [-3.013, 8.296, 25.095], [-9.227, 5.503, 25.089], [-3.012, 5.502, 25.128], [-9.245, 2.711, 25.038], [-3.013, 2.708, 25.096]]}, "structure_relaxed_in_r2scan": {"lattice_angstrom": [[0.0, 8.351, 0.0], [-12.527, 0.0, 0.0], [3.322, 3.43, 43.037]], "species": ["Mo", "Mo", "Mo", "Mo", "Mo", "Mo", "Mo", "Mo", "Mo", "Mo", "Mo", "Mo", "Ir", "Ir", "Ir", "Ir", "Ir", "Ir", "Ir", "Ir", "Ir", "Ir", "Ir", "Ir", "Ga", "Ga", "Ga", "Ga", "Ga", "Ga", "Ga", "Ga", "As", "As", "As", "As", "As", "As", "Ga", "Ga", "Ga", "Ga", "Ga", "Ga", "Sb", "Sb", "Sb", "Sb", "Sb", "Sb", "Ga", "Ga", "Ga", "Ga", "Ga", "Ga", "As", "As", "As", "As", "As", "As", "Ga", "Ga", "Ga", "Ga", "Ga", "Ga", "Sb", "Sb", "Sb", "Sb", "Sb", "Sb", "Ga", "Ga", "Ga", "Ga", "Ga", "Ga", "As", "As", "As", "As", "As", "As", "Ga", "Ga", "Ga", "Ga", "Ga", "Ga", "Sb", "Sb", "Sb", "Sb", "Sb", "Sb", "Ga", "Ga", "Ga", "Ga", "Ga", "Ga", "As", "As", "As", "As", "As", "As", "Ga", "Ga", "Ga", "Ga", "Ga", "Ga", "Sb", "Sb", "Sb", "Sb", "Sb", "Sb", "Ga", "Ga", "Ga", "Ga", "Ga", "Ga", "As", "As", "As", "As", "As", "Ga", "As", "Ga", "Ga", "As", "Ga", "Ga", "Ga", "Ga", "Ir", "Ir", "Ir", "Ir", "Ir", "Ir", "Ir", "Ir", "Ir", "Ir", "Ir", "Ir", "Mo", "Mo", "Mo", "Mo", "Mo", "Mo", "Mo", "Mo", "Mo", "Mo", "Mo", "Mo", "Ir", "Ir", "Ir", "Ir", "Ir", "Ir", "Ir", "Ir", "Ir", "Ir", "Ir", "Ir", "Mo", "Mo", "Mo", "Mo", "Mo", "Mo", "Mo", "Mo", "Mo", "Mo", "Mo", "Mo", "Ir", "Ir", "Ir", "Ir", "Ir", "Ir", "Ir", "Ir", "Ir", "Ir", "Ir", "Ir", "Mo", "Mo", "Mo", "Mo", "Mo", "Mo", "Mo", "Mo", "Mo", "Mo", "Mo", "Mo", "Ir", "Ir", "Ir", "Ir", "Ir", "Ir", "Ir", "Ir", "Ir", "Ir", "Ir", "Ir"], "cartesian_positions_angstrom": [[-4.357, 6.267, -16.705], [-4.376, 3.471, -16.693], [-4.376, 0.713, -16.693], [-10.683, 6.268, -16.638], [-10.693, 0.688, -16.647], [-10.696, 3.498, -16.647], [-1.801, 6.267, -16.436], [-1.772, 0.706, -16.45], [-1.772, 3.478, -16.45], [-8.122, 3.501, -16.324], [-8.122, 0.684, -16.324], [-8.14, 6.267, -16.234], [-6.116, 7.67, -15.204], [-6.113, 4.863, -15.204], [-12.475, 7.674, -15.181], [-12.474, 4.861, -15.179], [-6.136, 2.091, -15.097], [-12.44, 2.092, -15.066], [-3.09, 2.091, -14.713], [-9.577, 2.092, -14.617], [-9.73, 4.863, -14.594], [-9.734, 7.673, -14.594], [-2.819, 7.739, -14.395], [-2.818, 4.794, -14.394], [-4.703, 6.267, -13.749], [-7.734, 3.693, -13.54], [-7.737, 0.486, -13.539], [-0.957, 6.269, -13.435], [-4.766, 3.515, -13.372], [-4.767, 0.666, -13.373], [-12.438, 3.567, -13.04], [-12.434, 0.613, -13.041], [-10.249, 8.277, -12.099], [-10.251, 4.252, -12.1], [-2.092, 8.358, -11.949], [-2.093, 4.173, -11.949], [-6.314, 4.045, -11.554], [-6.315, 0.133, -11.556], [-10.267, 2.089, -10.723], [-10.437, 6.265, -10.596], [-2.209, 2.09, -10.496], [-2.024, 6.265, -10.482], [-6.277, 6.265, -10.386], [-6.323, 2.088, -10.091], [-12.472, 2.089, -9.077], [-12.474, 6.264, -8.9], [-4.134, 6.264, -8.891], [-8.408, 6.264, -8.886], [-4.142, 2.088, -8.742], [-8.494, 2.088, -8.753], [-8.368, 8.316, -7.261], [-8.368, 4.211, -7.261], [-4.163, 8.313, -7.253], [-4.163, 4.213, -7.253], [0.01, 0.044, -7.351], [0.01, 4.133, -7.35], [-10.439, 0.0, -5.906], [-10.439, 4.176, -5.906], [-6.264, 0.0, -5.906], [-6.264, 4.176, -5.906], [-2.088, 8.351, -5.906], [-2.088, 4.176, -5.906], [-10.439, 6.264, -4.532], [-10.439, 2.088, -4.532], [-6.264, 6.264, -4.532], [-6.264, 2.088, -4.532], [-2.088, 6.264, -4.532], [-2.088, 2.088, -4.532], [-8.351, 6.264, -2.952], [-8.351, 2.088, -2.952], [-4.176, 6.264, -2.952], [-4.176, 2.088, -2.952], [-12.527, 6.264, -2.952], [0.0, 2.088, -2.952], [-8.351, 8.351, -1.374], [-8.351, 4.176, -1.374], [-4.176, 8.351, -1.374], [-4.176, 4.176, -1.374], [0.0, 0.0, -1.374], [0.0, 4.176, -1.374], [-10.439, 0.0, -0.0], [-10.439, 4.176, -0.0], [-6.264, 0.0, -0.0], [-6.264, 4.176, -0.0], [-2.088, 8.351, -0.0], [-2.088, 4.176, -0.0], [-10.439, 6.264, 1.374], [-10.439, 2.088, 1.374], [-6.264, 6.264, 1.374], [-6.264, 2.088, 1.374], [-2.088, 6.264, 1.374], [-2.088, 2.088, 1.374], [-8.351, 6.264, 2.953], [-8.351, 2.088, 2.953], [-4.176, 6.264, 2.953], [-4.176, 2.088, 2.953], [-12.527, 6.264, 2.953], [0.0, 2.088, 2.953], [-8.351, 8.351, 4.532], [-8.351, 4.176, 4.532], [-4.176, 8.351, 4.532], [-4.176, 4.176, 4.532], [0.0, 0.0, 4.532], [0.0, 4.176, 4.532], [-10.439, 0.0, 5.905], [-10.439, 4.176, 5.905], [-6.264, 0.0, 5.905], [-6.264, 4.176, 5.905], [-2.088, 8.351, 5.905], [-2.088, 4.176, 5.905], [-10.506, 6.284, 7.278], [-10.505, 2.07, 7.278], [-6.215, 6.226, 7.266], [-6.218, 2.123, 7.289], [-2.05, 6.227, 7.311], [-2.063, 2.122, 7.311], [-8.358, 6.121, 8.734], [-8.37, 2.161, 8.763], [-4.14, 6.073, 8.893], [-4.133, 2.234, 8.928], [-0.013, 2.203, 8.992], [-0.012, 6.272, 9.006], [-4.339, 8.316, 10.146], [-8.489, 8.302, 10.057], [-11.474, 4.244, 10.394], [-9.026, 4.151, 10.349], [-0.193, 0.098, 10.575], [-3.983, 4.173, 10.827], [-6.449, 8.305, 11.335], [-10.405, 8.278, 11.541], [-2.591, 8.183, 11.89], [-7.862, 4.171, 12.516], [-1.867, 4.215, 12.604], [-5.381, 4.141, 12.912], [-11.936, 4.371, 12.954], [-6.545, 1.381, 13.291], [-6.565, 6.878, 13.29], [-0.256, 1.237, 13.318], [-9.959, 1.432, 13.436], [-10.152, 6.858, 13.515], [-3.746, 1.418, 13.522], [-3.763, 6.752, 13.581], [-8.214, 2.779, 14.584], [-8.249, 5.517, 14.591], [-1.897, 2.76, 14.64], [-1.866, 8.273, 14.627], [-1.92, 5.483, 14.725], [-8.216, 8.305, 14.657], [-11.605, 2.791, 14.883], [-5.307, 2.752, 15.043], [-5.353, 5.504, 15.074], [-11.606, 5.524, 15.083], [-11.586, 8.34, 15.15], [-5.336, 8.299, 15.142], [-3.426, 4.148, 16.382], [-9.691, 4.133, 16.369], [-9.682, 1.39, 16.368], [-3.382, 1.332, 16.368], [-3.422, 6.898, 16.402], [-9.678, 6.907, 16.381], [-7.113, 4.137, 16.661], [-0.819, 6.923, 16.69], [-0.822, 1.345, 16.701], [-7.086, 1.375, 16.65], [-7.081, 6.886, 16.677], [-0.855, 4.121, 16.724], [-5.173, 8.309, 17.966], [-11.42, 8.311, 17.969], [-5.164, 5.513, 17.954], [-11.423, 5.52, 17.939], [-5.171, 2.739, 17.942], [-11.413, 2.744, 17.925], [-2.491, 8.307, 18.45], [-8.741, 8.314, 18.424], [-2.486, 5.519, 18.472], [-8.742, 5.52, 18.439], [-2.497, 2.735, 18.456], [-8.736, 2.747, 18.438], [-0.534, 6.916, 19.645], [-6.796, 6.915, 19.641], [-0.543, 4.13, 19.642], [-6.79, 4.13, 19.642], [-0.539, 1.35, 19.631], [-6.792, 1.35, 19.635], [-4.242, 6.913, 20.081], [-10.504, 6.917, 20.062], [-4.236, 4.127, 20.084], [-10.506, 4.129, 20.062], [-4.236, 1.351, 20.084], [-10.502, 1.349, 20.063], [-2.29, 8.305, 21.274], [-8.534, 8.308, 21.243], [-2.282, 5.522, 21.291], [-8.533, 5.522, 21.247], [-2.284, 2.738, 21.278], [-8.536, 2.737, 21.248], [-12.154, 8.31, 21.756], [-5.875, 8.308, 21.772], [-12.148, 5.522, 21.754], [-5.875, 5.523, 21.773], [-12.15, 2.738, 21.762], [-5.88, 2.738, 21.775], [-10.184, 6.911, 22.923], [-3.928, 6.915, 22.996], [-10.182, 4.134, 22.926], [-3.926, 4.128, 22.994], [-10.179, 1.345, 22.918], [-3.922, 1.347, 22.987], [-1.37, 6.907, 23.412], [-7.611, 6.914, 23.37], [-1.368, 4.139, 23.415], [-7.61, 4.131, 23.376], [-1.365, 1.346, 23.406], [-7.613, 1.345, 23.364], [-11.931, 8.307, 24.547], [-5.685, 8.314, 24.635], [-11.932, 5.521, 24.556], [-5.681, 5.523, 24.631], [-11.93, 2.736, 24.551], [-5.684, 2.73, 24.636], [-9.243, 8.304, 25.023], [-3.002, 8.309, 25.1], [-9.239, 5.523, 25.048], [-3.003, 5.522, 25.123], [-9.242, 2.74, 25.022], [-3.002, 2.736, 25.099]]}}, {"contact_face": "(001)", "contact_strains_percent": [0.9, -5.8], "area_angstrom2": 69.7, "formula": "As20Ga42Ir37Mo25Sb16", "electron_barrier_eV": 0.03, "hole_barrier_eV": 0.38, "interface_energy_J_per_m2": 0.83, "rough_electron_barriers_at_the_semiconductors_upper_and_lower_faces_from_the_field_in_its_middle_eV": [-0.08, 0.13], "k_mesh": [4, 4, 1], "largest_force_eV_per_angstrom": 0.082, "relaxation_settled": true, "thickest_mixed_layer_angstrom": 0.5, "contact_atoms": 62, "contact_atoms_over_3.6_angstrom_from_the_semiconductors": 32, "structure_from_the_learned_potential": {"lattice_angstrom": [[8.351, 0.0, 0.0], [0.0, 8.351, 0.0], [-2.086, 2.111, 40.169]], "species": ["Mo", "Mo", "Mo", "Mo", "Mo", "Mo", "Ir", "Ir", "Ir", "Ir", "Ir", "Ir", "Ir", "Ir", "Ir", "Ir", "Ir", "Ir", "Ga", "Ga", "Ga", "Ga", "Ga", "Ir", "As", "As", "As", "As", "Ga", "Ga", "Ga", "Ga", "Sb", "Sb", "Sb", "Sb", "Ga", "Ga", "Ga", "Ga", "As", "As", "As", "As", "Ga", "Ga", "Ga", "Ga", "Sb", "Sb", "Sb", "Sb", "Ga", "Ga", "Ga", "Ga", "As", "As", "As", "As", "Ga", "Ga", "Ga", "Ga", "Sb", "Sb", "Sb", "Sb", "Ga", "Ga", "Ga", "Ga", "As", "As", "As", "As", "Ga", "Ga", "Ga", "Ga", "Sb", "Sb", "Sb", "Sb", "Ga", "Ga", "Ga", "Ga", "As", "As", "As", "As", "Mo", "Ga", "Ir", "Ir", "Ga", "Ga", "Ga", "Ga", "Ir", "Ir", "Ir", "Ir", "Ir", "Ir", "Ir", "Ir", "Ir", "Ir", "Mo", "Mo", "Mo", "Mo", "Mo", "Mo", "Mo", "Mo", "Mo", "Mo", "Mo", "Mo", "Ir", "Ir", "Ir", "Ir", "Ir", "Ir", "Ir", "Ir", "Ir", "Ir", "Ir", "Ir", "Mo", "Mo", "Mo", "Mo", "Mo", "Mo"], "cartesian_positions_angstrom": [[6.254, 4.164, -16.891], [2.08, 4.168, -16.888], [6.272, 6.949, -16.857], [2.063, 1.383, -16.853], [6.273, 1.386, -16.855], [2.063, 6.945, -16.854], [4.169, 5.582, -16.198], [4.166, 2.756, -16.198], [4.166, 8.345, -16.105], [8.344, 2.813, -16.085], [8.339, 5.524, -16.086], [8.342, 8.345, -16.066], [2.149, 5.534, -14.378], [6.19, 2.803, -14.376], [2.151, 2.806, -14.367], [6.186, 5.53, -14.37], [6.29, 8.343, -14.098], [2.045, 8.344, -14.096], [4.168, 4.169, -13.928], [8.343, 6.813, -13.867], [8.343, 1.527, -13.862], [4.167, 6.971, -13.854], [4.168, 1.367, -13.852], [8.343, 4.171, -13.534], [6.488, 4.183, -12.017], [1.857, 4.17, -12.026], [6.883, 8.353, -11.739], [1.455, 8.348, -11.74], [6.35, 2.122, -10.488], [1.996, 6.23, -10.487], [6.354, 6.234, -10.48], [1.99, 2.114, -10.485], [4.173, 6.27, -8.983], [4.17, 2.086, -8.986], [8.346, 2.139, -8.781], [0.001, 6.218, -8.78], [0.0, 0.003, -7.265], [-0.0, 4.179, -7.2], [4.176, 0.003, -7.33], [4.176, 4.177, -7.344], [6.264, 8.351, -5.906], [6.264, 4.176, -5.906], [2.088, 0.0, -5.906], [2.088, 4.176, -5.906], [6.264, 6.264, -4.532], [6.264, 2.088, -4.532], [2.088, 6.264, -4.532], [2.088, 2.088, -4.532], [8.351, 6.264, -2.952], [0.0, 2.088, -2.952], [4.176, 6.264, -2.952], [4.176, 2.088, -2.952], [0.0, 0.0, -1.374], [0.0, 4.176, -1.374], [4.176, 0.0, -1.374], [4.176, 4.176, -1.374], [6.264, 8.351, -0.0], [6.264, 4.176, -0.0], [2.088, 0.0, -0.0], [2.088, 4.176, -0.0], [6.264, 6.264, 1.374], [6.264, 2.088, 1.374], [2.088, 6.264, 1.374], [2.088, 2.088, 1.374], [8.351, 6.264, 2.953], [0.0, 2.088, 2.953], [4.176, 6.264, 2.953], [4.176, 2.088, 2.953], [0.0, 0.0, 4.532], [0.0, 4.176, 4.532], [4.176, 0.0, 4.532], [4.176, 4.176, 4.532], [6.264, 8.351, 5.905], [6.264, 4.176, 5.905], [2.088, 0.0, 5.905], [2.088, 4.176, 5.905], [6.239, 6.258, 7.323], [6.238, 2.094, 7.222], [2.106, 6.258, 7.322], [2.11, 2.094, 7.222], [-0.002, 2.026, 8.743], [4.174, 2.122, 8.816], [-0.004, 6.278, 8.938], [4.172, 6.253, 9.008], [0.001, 4.062, 10.337], [4.173, 0.109, 10.464], [-0.002, 0.076, 10.468], [4.177, 4.097, 10.55], [2.074, 0.281, 11.847], [6.27, 0.284, 11.848], [1.956, 3.858, 11.927], [6.388, 3.861, 11.928], [4.172, 3.692, 13.294], [4.17, 6.28, 13.662], [2.06, 2.089, 13.674], [6.28, 2.09, 13.676], [-0.006, 6.294, 13.726], [4.17, 0.731, 13.772], [-0.006, 0.669, 13.843], [-0.005, 3.492, 13.919], [6.257, 7.652, 14.114], [2.082, 7.652, 14.114], [2.026, 4.904, 14.157], [6.315, 4.904, 14.16], [4.168, 2.175, 15.776], [4.167, 4.858, 15.87], [-0.007, 2.081, 15.959], [4.169, 7.666, 15.97], [-0.008, 7.655, 16.029], [-0.007, 4.905, 16.065], [6.228, 0.699, 16.701], [2.109, 0.698, 16.701], [6.242, 3.496, 16.704], [2.094, 3.496, 16.704], [6.233, 6.264, 16.738], [2.103, 6.265, 16.738], [4.168, 6.275, 18.364], [-0.007, 6.27, 18.386], [4.169, 0.708, 18.335], [-0.008, 0.709, 18.354], [4.169, 3.49, 18.321], [-0.008, 3.48, 18.36], [2.084, 4.869, 19.141], [6.251, 4.872, 19.144], [2.08, 7.684, 19.139], [6.256, 7.681, 19.143], [2.084, 2.101, 19.13], [6.251, 2.101, 19.139], [4.172, 4.879, 20.859], [-0.011, 4.879, 20.865], [4.171, 7.679, 20.856], [-0.011, 7.679, 20.868], [4.167, 2.106, 20.863], [-0.007, 2.103, 20.871], [2.08, 6.276, 21.642], [6.255, 6.276, 21.667], [2.081, 0.714, 21.667], [6.254, 0.715, 21.678], [2.08, 3.49, 21.668], [6.256, 3.488, 21.677]]}, "structure_relaxed_in_r2scan": {"lattice_angstrom": [[8.351, 0.0, 0.0], [0.0, 8.351, 0.0], [-2.092, 2.068, 40.327]], "species": ["Mo", "Mo", "Mo", "Mo", "Mo", "Mo", "Ir", "Ir", "Ir", "Ir", "Ir", "Ir", "Ir", "Ir", "Ir", "Ir", "Ir", "Ir", "Ga", "Ga", "Ga", "Ga", "Ga", "Ir", "As", "As", "As", "As", "Ga", "Ga", "Ga", "Ga", "Sb", "Sb", "Sb", "Sb", "Ga", "Ga", "Ga", "Ga", "As", "As", "As", "As", "Ga", "Ga", "Ga", "Ga", "Sb", "Sb", "Sb", "Sb", "Ga", "Ga", "Ga", "Ga", "As", "As", "As", "As", "Ga", "Ga", "Ga", "Ga", "Sb", "Sb", "Sb", "Sb", "Ga", "Ga", "Ga", "Ga", "As", "As", "As", "As", "Ga", "Ga", "Ga", "Ga", "Sb", "Sb", "Sb", "Sb", "Ga", "Ga", "Ga", "Ga", "As", "As", "As", "As", "Mo", "Ga", "Ir", "Ir", "Ga", "Ga", "Ga", "Ga", "Ir", "Ir", "Ir", "Ir", "Ir", "Ir", "Ir", "Ir", "Ir", "Ir", "Mo", "Mo", "Mo", "Mo", "Mo", "Mo", "Mo", "Mo", "Mo", "Mo", "Mo", "Mo", "Ir", "Ir", "Ir", "Ir", "Ir", "Ir", "Ir", "Ir", "Ir", "Ir", "Ir", "Ir", "Mo", "Mo", "Mo", "Mo", "Mo", "Mo"], "cartesian_positions_angstrom": [[6.27, 4.196, -16.907], [2.086, 4.188, -16.906], [6.282, 6.975, -16.845], [2.076, 1.402, -16.84], [6.281, 1.404, -16.843], [2.075, 6.981, -16.848], [4.177, 5.59, -16.212], [4.18, 2.795, -16.209], [4.18, 8.367, -16.112], [8.352, 2.825, -16.091], [8.357, 5.558, -16.092], [8.352, 8.367, -16.067], [2.162, 5.556, -14.411], [6.195, 2.832, -14.408], [2.157, 2.831, -14.408], [6.2, 5.56, -14.414], [6.296, 8.367, -14.094], [2.058, 8.367, -14.093], [4.18, 4.194, -13.819], [8.355, 6.826, -13.852], [8.354, 1.556, -13.854], [4.178, 7.003, -13.844], [4.177, 1.383, -13.846], [8.353, 4.194, -13.548], [6.49, 4.173, -11.994], [1.864, 4.174, -11.993], [6.963, 8.358, -11.717], [1.39, 8.355, -11.716], [6.376, 2.121, -10.481], [1.982, 6.236, -10.489], [6.366, 6.237, -10.492], [1.981, 2.12, -10.482], [4.175, 6.284, -9.003], [4.177, 2.069, -9.002], [8.354, 2.144, -8.771], [-0.002, 6.201, -8.782], [0.0, -0.005, -7.276], [0.0, 4.176, -7.191], [4.176, 0.0, -7.339], [4.176, 4.176, -7.375], [6.264, 8.351, -5.906], [6.264, 4.176, -5.906], [2.088, 0.0, -5.906], [2.088, 4.176, -5.906], [6.264, 6.264, -4.532], [6.264, 2.088, -4.532], [2.088, 6.264, -4.532], [2.088, 2.088, -4.532], [8.351, 6.264, -2.952], [0.0, 2.088, -2.952], [4.176, 6.264, -2.952], [4.176, 2.088, -2.952], [0.0, 0.0, -1.374], [0.0, 4.176, -1.374], [4.176, 0.0, -1.374], [4.176, 4.176, -1.374], [6.264, 8.351, -0.0], [6.264, 4.176, -0.0], [2.088, 0.0, -0.0], [2.088, 4.176, -0.0], [6.264, 6.264, 1.374], [6.264, 2.088, 1.374], [2.088, 6.264, 1.374], [2.088, 2.088, 1.374], [8.351, 6.264, 2.953], [0.0, 2.088, 2.953], [4.176, 6.264, 2.953], [4.176, 2.088, 2.953], [0.0, 0.0, 4.532], [0.0, 4.176, 4.532], [4.176, 0.0, 4.532], [4.176, 4.176, 4.532], [6.264, 8.351, 5.905], [6.264, 4.176, 5.905], [2.088, 0.0, 5.905], [2.088, 4.176, 5.905], [6.257, 6.261, 7.311], [6.263, 2.091, 7.267], [2.094, 6.261, 7.311], [2.088, 2.091, 7.266], [0.0, 2.065, 8.84], [4.176, 2.096, 8.845], [0.0, 6.254, 8.908], [4.176, 6.28, 8.94], [-0.0, 4.124, 10.447], [4.175, 0.064, 10.478], [-0.001, 0.016, 10.456], [4.176, 4.138, 10.479], [2.069, 0.172, 11.848], [6.28, 0.171, 11.849], [2.086, 3.97, 11.874], [6.267, 3.969, 11.874], [4.174, 3.437, 13.853], [4.176, 6.266, 13.817], [2.023, 2.065, 13.468], [6.329, 2.064, 13.469], [-0.002, 6.272, 13.835], [4.175, 0.727, 13.963], [-0.0, 0.665, 13.998], [-0.0, 3.47, 13.972], [6.255, 7.659, 14.171], [2.095, 7.659, 14.17], [2.082, 4.865, 14.189], [6.266, 4.862, 14.19], [4.172, 2.135, 16.038], [4.174, 4.856, 16.08], [-0.001, 2.088, 16.069], [4.174, 7.667, 16.135], [-0.003, 7.652, 16.155], [-0.002, 4.874, 16.125], [6.249, 0.69, 16.884], [2.098, 0.687, 16.887], [6.267, 3.498, 16.891], [2.078, 3.5, 16.892], [6.256, 6.269, 16.869], [2.091, 6.27, 16.869], [4.173, 6.265, 18.525], [-0.003, 6.252, 18.518], [4.174, 0.678, 18.541], [-0.003, 0.691, 18.518], [4.174, 3.477, 18.522], [-0.003, 3.476, 18.51], [2.088, 4.862, 19.292], [6.259, 4.865, 19.292], [2.076, 7.656, 19.289], [6.27, 7.654, 19.29], [2.086, 2.085, 19.309], [6.26, 2.085, 19.294], [4.177, 4.866, 21.014], [-0.006, 4.864, 21.014], [4.177, 7.658, 21.009], [-0.006, 7.656, 21.016], [4.181, 2.087, 21.042], [-0.01, 2.086, 21.042], [2.086, 6.261, 21.788], [6.26, 6.261, 21.814], [2.084, 0.694, 21.816], [6.262, 0.676, 21.834], [2.085, 3.474, 21.816], [6.262, 3.492, 21.836]]}}, {"contact_face": "(010)", "contact_strains_percent": [5.3, -3.1], "area_angstrom2": 87.2, "formula": "As24Ga48Ir40Mo32Sb20", "electron_barrier_eV": 0.31, "hole_barrier_eV": 0.1, "interface_energy_J_per_m2": 1.14, "rough_electron_barriers_at_the_semiconductors_upper_and_lower_faces_from_the_field_in_its_middle_eV": [0.43, 0.18], "depth_of_the_deepest_atom_whose_bonding_differs_from_the_bulks_angstrom": 4.3, "k_mesh": [4, 4, 1], "largest_force_eV_per_angstrom": 0.052, "relaxation_settled": true, "thickest_mixed_layer_angstrom": 0.0, "contact_atoms": 72, "contact_atoms_over_3.6_angstrom_from_the_semiconductors": 40, "structure_from_the_learned_potential": {"lattice_angstrom": [[4.176, 8.351, 0.0], [-8.351, 4.176, 0.0], [-1.091, 2.04, 38.42]], "species": ["Ir", "Ir", "Ir", "Ir", "Ir", "Ir", "Ir", "Ir", "Mo", "Mo", "Mo", "Mo", "Mo", "Mo", "Mo", "Mo", "Ir", "Ir", "Ir", "Ir", "Ir", "Ir", "Ir", "Ir", "Ga", "Ga", "Ga", "Ga", "Ga", "Ga", "Ga", "As", "As", "As", "As", "As", "Ga", "Ga", "Ga", "Ga", "Ga", "Sb", "Sb", "Sb", "Sb", "Sb", "Ga", "Ga", "Ga", "Ga", "Ga", "As", "As", "As", "As", "As", "Ga", "Ga", "Ga", "Ga", "Ga", "Sb", "Sb", "Sb", "Sb", "Sb", "Ga", "Ga", "Ga", "Ga", "Ga", "As", "As", "As", "As", "As", "Ga", "Ga", "Ga", "Ga", "Ga", "Sb", "Sb", "Sb", "Sb", "Sb", "Ga", "Ga", "Ga", "Ga", "Ga", "As", "As", "As", "As", "As", "Ga", "Ga", "Ga", "Ga", "Ga", "Sb", "Sb", "Sb", "Sb", "Sb", "Ga", "Ga", "Ga", "Ga", "Ga", "Ga", "As", "As", "As", "As", "Ir", "Ir", "Ir", "Ir", "Ir", "Ir", "Ir", "Ir", "Mo", "Mo", "Mo", "Mo", "Mo", "Mo", "Mo", "Mo", "Ir", "Ir", "Ir", "Ir", "Ir", "Ir", "Ir", "Ir", "Mo", "Mo", "Mo", "Mo", "Mo", "Mo", "Mo", "Mo", "Ir", "Ir", "Ir", "Ir", "Ir", "Ir", "Ir", "Ir", "Mo", "Mo", "Mo", "Mo", "Mo", "Mo", "Mo", "Mo"], "cartesian_positions_angstrom": [[-3.071, 6.025, -17.402], [-1.539, 2.442, -17.424], [0.564, 6.625, -17.365], [-3.524, 8.865, -17.372], [-1.061, 10.219, -17.377], [3.054, 7.971, -17.336], [-5.65, 4.688, -17.332], [1.029, 3.774, -17.324], [-5.057, 7.164, -16.09], [0.482, 1.326, -16.087], [-1.116, 4.704, -16.105], [2.639, 5.562, -16.056], [-3.524, 3.704, -16.082], [0.959, 9.022, -16.105], [-1.403, 7.897, -16.047], [-3.139, 11.282, -15.965], [-1.551, 2.392, -14.734], [-2.938, 6.047, -14.667], [-0.938, 10.422, -14.665], [0.283, 6.377, -14.59], [-3.404, 8.929, -14.616], [-5.681, 4.958, -14.544], [2.847, 7.943, -14.52], [1.159, 3.529, -14.521], [-5.444, 9.892, -13.478], [0.371, 8.619, -13.491], [0.323, 1.125, -13.434], [-3.75, 3.801, -13.391], [-4.837, 7.151, -13.395], [-0.858, 4.464, -13.363], [-1.72, 7.046, -12.746], [-2.048, 9.535, -12.686], [2.194, 8.294, -11.951], [-6.256, 4.583, -11.944], [1.784, 4.109, -11.918], [-2.275, 3.96, -11.483], [-2.139, 10.801, -10.6], [2.006, 6.277, -10.514], [-2.108, 6.233, -10.47], [-6.195, 6.38, -10.341], [-1.983, 1.87, -10.367], [-4.191, 10.443, -8.97], [-0.043, 10.403, -8.956], [-0.034, 6.245, -8.87], [-4.113, 6.316, -8.812], [0.053, 2.061, -8.782], [-4.172, 4.144, -7.312], [-4.162, 8.4, -7.273], [0.005, -0.049, -7.268], [-0.003, 4.18, -7.258], [-0.023, 8.35, -7.296], [-6.264, 4.176, -5.906], [2.088, 4.176, -5.906], [2.088, 8.351, -5.906], [-2.088, 4.176, -5.906], [-2.088, 8.351, -5.906], [-2.088, 10.439, -4.532], [-6.264, 6.264, -4.532], [2.088, 6.264, -4.532], [-2.088, 2.088, -4.532], [-2.088, 6.264, -4.532], [-4.176, 2.088, -2.952], [-4.176, 6.264, -2.952], [-4.176, 10.439, -2.952], [0.0, 2.088, -2.952], [0.0, 6.264, -2.952], [-4.176, 4.176, -1.374], [-4.176, 8.351, -1.374], [0.0, 0.0, -1.374], [0.0, 4.176, -1.374], [0.0, 8.351, -1.374], [-6.264, 4.176, -0.0], [2.088, 4.176, -0.0], [2.088, 8.351, -0.0], [-2.088, 4.176, -0.0], [-2.088, 8.351, -0.0], [-2.088, 10.439, 1.374], [-6.264, 6.264, 1.374], [2.088, 6.264, 1.374], [-2.088, 2.088, 1.374], [-2.088, 6.264, 1.374], [-4.176, 2.088, 2.953], [-4.176, 6.264, 2.953], [-4.176, 10.439, 2.953], [0.0, 2.088, 2.953], [0.0, 6.264, 2.953], [-4.176, 4.176, 4.532], [-4.176, 8.351, 4.532], [0.0, 0.0, 4.532], [0.0, 4.176, 4.532], [0.0, 8.351, 4.532], [-6.264, 4.176, 5.905], [2.088, 4.176, 5.905], [2.088, 8.351, 5.905], [-2.088, 4.176, 5.905], [-2.088, 8.351, 5.905], [-2.078, 10.444, 7.226], [-6.317, 6.286, 7.338], [2.003, 6.273, 7.275], [-2.014, 2.089, 7.346], [-2.032, 6.256, 7.293], [-4.178, 2.182, 8.834], [-4.139, 10.512, 8.787], [-0.003, 5.853, 8.886], [-4.209, 5.992, 8.826], [-0.005, 2.079, 9.13], [-0.024, 8.174, 10.09], [-4.231, 8.255, 10.144], [-7.924, 4.038, 10.708], [-4.134, 2.725, 11.458], [-0.564, 3.309, 11.518], [-2.506, 9.846, 11.643], [-4.844, 5.384, 11.642], [-2.065, 6.829, 11.65], [2.04, 8.198, 11.632], [2.016, 4.865, 11.659], [-0.45, 8.63, 12.633], [-6.395, 3.829, 12.687], [-2.626, 4.57, 12.716], [-4.142, 8.082, 12.706], [-4.701, 10.837, 12.762], [-6.661, 6.748, 12.796], [-0.102, 5.696, 12.857], [-2.213, 1.861, 12.865], [-0.074, 0.73, 14.107], [1.573, 7.648, 14.177], [-0.499, 3.432, 14.206], [-2.155, 6.936, 14.212], [2.087, 4.962, 14.222], [-4.635, 5.643, 14.217], [-4.306, 2.74, 14.202], [-2.544, 9.786, 14.233], [-6.337, 3.86, 15.495], [-2.587, 4.536, 15.504], [-0.49, 8.702, 15.513], [-4.646, 10.85, 15.514], [-4.236, 8.005, 15.526], [-6.744, 6.664, 15.524], [-0.066, 5.889, 15.548], [-2.186, 1.713, 15.557], [-0.512, 3.45, 16.894], [-4.643, 5.629, 16.897], [1.591, 7.642, 16.909], [-2.541, 9.832, 16.886], [-4.286, 2.748, 16.874], [-0.054, 0.759, 16.861], [-2.175, 6.915, 16.914], [2.052, 4.929, 16.925], [-2.59, 4.521, 18.268], [-6.741, 6.679, 18.294], [-0.504, 8.689, 18.282], [-4.639, 10.855, 18.279], [-2.182, 1.697, 18.303], [-6.338, 3.873, 18.276], [-0.075, 5.872, 18.303], [-4.223, 8.028, 18.278], [-0.522, 3.43, 19.674], [-4.64, 5.671, 19.663], [1.575, 7.622, 19.688], [-2.527, 9.869, 19.685], [-4.298, 2.718, 19.651], [-0.047, 0.784, 19.704], [-2.177, 6.878, 19.657], [2.078, 4.951, 19.678]]}, "structure_relaxed_in_r2scan": {"lattice_angstrom": [[4.176, 8.351, 0.0], [-8.351, 4.176, 0.0], [-1.134, 2.001, 38.362]], "species": ["Ir", "Ir", "Ir", "Ir", "Ir", "Ir", "Ir", "Ir", "Mo", "Mo", "Mo", "Mo", "Mo", "Mo", "Mo", "Mo", "Ir", "Ir", "Ir", "Ir", "Ir", "Ir", "Ir", "Ir", "Ga", "Ga", "Ga", "Ga", "Ga", "Ga", "Ga", "As", "As", "As", "As", "As", "Ga", "Ga", "Ga", "Ga", "Ga", "Sb", "Sb", "Sb", "Sb", "Sb", "Ga", "Ga", "Ga", "Ga", "Ga", "As", "As", "As", "As", "As", "Ga", "Ga", "Ga", "Ga", "Ga", "Sb", "Sb", "Sb", "Sb", "Sb", "Ga", "Ga", "Ga", "Ga", "Ga", "As", "As", "As", "As", "As", "Ga", "Ga", "Ga", "Ga", "Ga", "Sb", "Sb", "Sb", "Sb", "Sb", "Ga", "Ga", "Ga", "Ga", "Ga", "As", "As", "As", "As", "As", "Ga", "Ga", "Ga", "Ga", "Ga", "Sb", "Sb", "Sb", "Sb", "Sb", "Ga", "Ga", "Ga", "Ga", "Ga", "Ga", "As", "As", "As", "As", "Ir", "Ir", "Ir", "Ir", "Ir", "Ir", "Ir", "Ir", "Mo", "Mo", "Mo", "Mo", "Mo", "Mo", "Mo", "Mo", "Ir", "Ir", "Ir", "Ir", "Ir", "Ir", "Ir", "Ir", "Mo", "Mo", "Mo", "Mo", "Mo", "Mo", "Mo", "Mo", "Ir", "Ir", "Ir", "Ir", "Ir", "Ir", "Ir", "Ir", "Mo", "Mo", "Mo", "Mo", "Mo", "Mo", "Mo", "Mo"], "cartesian_positions_angstrom": [[-3.096, 6.045, -17.394], [-1.542, 2.509, -17.419], [0.563, 6.704, -17.363], [-3.558, 8.892, -17.374], [-1.064, 10.237, -17.373], [3.079, 8.038, -17.327], [-5.672, 4.707, -17.33], [1.033, 3.861, -17.331], [-5.077, 7.199, -16.053], [0.498, 1.419, -16.059], [-1.117, 4.728, -16.067], [2.602, 5.59, -16.055], [-3.528, 3.754, -16.043], [0.955, 9.053, -16.053], [-1.437, 7.937, -16.027], [-3.103, 11.366, -15.985], [-1.583, 2.395, -14.735], [-2.93, 6.128, -14.651], [-0.933, 10.442, -14.644], [0.269, 6.397, -14.559], [-3.45, 9.08, -14.614], [-5.724, 5.012, -14.508], [2.87, 7.949, -14.505], [1.173, 3.588, -14.469], [-5.594, 9.858, -13.484], [0.355, 8.644, -13.456], [0.279, 1.202, -13.395], [-3.77, 3.846, -13.372], [-4.774, 7.2, -13.348], [-0.906, 4.449, -13.351], [-1.686, 7.073, -12.692], [-2.049, 9.525, -12.661], [2.236, 8.302, -11.96], [-6.302, 4.593, -11.943], [1.794, 4.064, -11.862], [-2.298, 3.978, -11.45], [-2.137, 10.822, -10.592], [2.022, 6.283, -10.519], [-2.114, 6.236, -10.44], [-6.188, 6.334, -10.294], [-1.995, 1.865, -10.377], [-4.187, 10.449, -8.966], [-0.044, 10.401, -8.954], [-0.019, 6.239, -8.869], [-4.106, 6.316, -8.781], [0.038, 2.061, -8.777], [-4.168, 4.137, -7.309], [-4.162, 8.41, -7.265], [0.001, -0.047, -7.266], [0.0, 4.183, -7.257], [-0.025, 8.351, -7.298], [-6.264, 4.176, -5.906], [2.088, 4.176, -5.906], [2.088, 8.351, -5.906], [-2.088, 4.176, -5.906], [-2.088, 8.351, -5.906], [-2.088, 10.439, -4.532], [-6.264, 6.264, -4.532], [2.088, 6.264, -4.532], [-2.088, 2.088, -4.532], [-2.088, 6.264, -4.532], [-4.176, 2.088, -2.952], [-4.176, 6.264, -2.952], [-4.176, 10.439, -2.952], [0.0, 2.088, -2.952], [0.0, 6.264, -2.952], [-4.176, 4.176, -1.374], [-4.176, 8.351, -1.374], [0.0, 0.0, -1.374], [0.0, 4.176, -1.374], [0.0, 8.351, -1.374], [-6.264, 4.176, -0.0], [2.088, 4.176, -0.0], [2.088, 8.351, -0.0], [-2.088, 4.176, -0.0], [-2.088, 8.351, -0.0], [-2.088, 10.439, 1.374], [-6.264, 6.264, 1.374], [2.088, 6.264, 1.374], [-2.088, 2.088, 1.374], [-2.088, 6.264, 1.374], [-4.176, 2.088, 2.953], [-4.176, 6.264, 2.953], [-4.176, 10.439, 2.953], [0.0, 2.088, 2.953], [0.0, 6.264, 2.953], [-4.176, 4.176, 4.532], [-4.176, 8.351, 4.532], [0.0, 0.0, 4.532], [0.0, 4.176, 4.532], [0.0, 8.351, 4.532], [-6.264, 4.176, 5.905], [2.088, 4.176, 5.905], [2.088, 8.351, 5.905], [-2.088, 4.176, 5.905], [-2.088, 8.351, 5.905], [-2.063, 10.438, 7.226], [-6.303, 6.284, 7.331], [1.991, 6.27, 7.256], [-2.001, 2.091, 7.356], [-1.994, 6.255, 7.27], [-4.167, 2.167, 8.855], [-4.147, 10.472, 8.755], [0.01, 5.844, 8.893], [-4.177, 5.951, 8.791], [0.021, 2.114, 9.155], [-0.025, 8.142, 10.162], [-4.259, 8.222, 10.118], [-7.925, 4.01, 10.628], [-4.205, 2.716, 11.467], [-0.668, 3.356, 11.516], [-2.598, 9.906, 11.629], [-4.925, 5.467, 11.627], [-2.044, 6.832, 11.6], [2.096, 8.257, 11.62], [2.008, 4.931, 11.64], [-0.519, 8.68, 12.66], [-6.449, 3.865, 12.675], [-2.751, 4.569, 12.715], [-4.131, 8.104, 12.676], [-4.778, 10.831, 12.775], [-6.704, 6.797, 12.789], [-0.181, 5.615, 12.838], [-2.241, 1.89, 12.871], [-0.102, 0.752, 14.123], [1.507, 7.665, 14.17], [-0.573, 3.446, 14.215], [-2.211, 6.901, 14.183], [2.025, 4.954, 14.208], [-4.712, 5.659, 14.216], [-4.354, 2.749, 14.211], [-2.603, 9.803, 14.24], [-6.385, 3.851, 15.492], [-2.652, 4.543, 15.504], [-0.549, 8.741, 15.497], [-4.711, 10.88, 15.505], [-4.275, 8.02, 15.498], [-6.815, 6.675, 15.513], [-0.111, 5.913, 15.53], [-2.222, 1.707, 15.55], [-0.564, 3.476, 16.891], [-4.701, 5.646, 16.876], [1.519, 7.65, 16.879], [-2.601, 9.844, 16.88], [-4.336, 2.748, 16.875], [-0.107, 0.759, 16.857], [-2.228, 6.917, 16.907], [2.005, 4.932, 16.913], [-2.639, 4.535, 18.237], [-6.783, 6.7, 18.264], [-0.563, 8.699, 18.252], [-4.7, 10.866, 18.251], [-2.236, 1.713, 18.276], [-6.379, 3.891, 18.248], [-0.131, 5.887, 18.273], [-4.274, 8.045, 18.25], [-0.584, 3.429, 19.63], [-4.682, 5.685, 19.631], [1.522, 7.633, 19.649], [-2.582, 9.876, 19.647], [-4.355, 2.711, 19.633], [-0.094, 0.795, 19.651], [-2.236, 6.884, 19.612], [2.015, 4.953, 19.63]]}}], "notes_on_the_results": {"notes": ["the chemical potentials given are in the middle of the range that the two crystals allow; the search could add or remove atoms at those, as if from a reservoir, and the interface energy includes what that gained; had the two crystals been their only source, with pure elements left over, the same cells would give about 1.6 J/m², or less if those elements reacted in turn", "at electron barriers under 0.19 eV the Fermi level is inside r²SCAN's own conduction band, whose electrons may hold the barrier up"]}, "run_times": ["structure search with the learned potential PET-MAD, 9 runs (140 to 226 atoms): 540 to 1,492 s each on 16 vCPUs (AMD EPYC, Intel Xeon).", "r²SCAN relaxation in our DFT code (226 atoms): 885 s on 60 vCPUs (AMD EPYC).", "r²SCAN single point in our DFT code (226 atoms): 724 s on 60 vCPUs (AMD EPYC).", "r²SCAN relaxation in our DFT code, 2 runs (140 to 164 atoms): 462 to 599 s each on 16 vCPUs (AMD EPYC, Intel Xeon).", "r²SCAN single point in our DFT code, 2 runs (140 to 164 atoms): 185 to 212 s each on 60 vCPUs (AMD EPYC)."]}